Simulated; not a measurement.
{"formula": "MgRh2Ga3", "space_group": "Cmmm", "property": "Bader charges", "method": {"name": "r²SCAN, with Bader's analysis of the density", "program": "our DFT code", "known_error": "In our tests on over 100 crystals, our DFT code's and VASP's mean charges of an element differed by 0.01 e in the median, and by about 0.3 e at most, in perchlorates, where our DFT code's match a calculation with all the electrons."}, "notes": ["Sites are numbered by element in the order of the structure's list, and are given only where an element's atoms differ by 0.05 e or more.", "A Bader charge is not an oxidation state: in a salt it's usually smaller, and in an alloy it also counts how the atoms share the space.", "Our own script averages the atoms' charges, and gives any maximum of the density on a bond between two like atoms of a non-metal or metalloid to those atoms.", "Electrons between the atoms, as in an electride, count as an atom's unless the density has a maximum there."], "values": {"mean_charges_e": {"Mg": 1.51, "Rh": -1.31, "Ga": 0.37}, "charges_of_unlike_sites_e": {"Ga1": 0.48, "Ga2": 0.31}, "mean_basin_volumes_Å3": {"Mg": 7.3, "Rh": 23.2, "Ga": 17.1}}, "structure": {"cell": {"a": 8.376, "b": 8.861, "c": 2.826}, "sites": [["Mg", "2a", 0, 0, 0], ["Rh", "4j", 0, 0.2648, 0.5], ["Ga", "2b", 0.5, 0, 0], ["Ga", "4e", 0.25, 0.25, 0]], "relaxed_in": "r²SCAN", "starting_structure": "a calculated one from the Alexandria database"}, "ground_state": {"method": "r²SCAN", "program": "our DFT code", "energy_above_hull_meV_per_atom": 74, "magnetic_order": "none"}, "notes_on_the_results": {"notes": ["The remaining notes are on the crystal's structure and ground state.", "The crystal's relaxation began in space group Cmcm with 12 atoms in the primitive cell, and ended within 0.03 Å of the higher symmetry of space group Cmmm."]}, "run_times": {"this_property": ["Our DFT code, r²SCAN single point with Bader charges (6 atoms, 832 k-points): 34 s on 4 vCPUs (Intel Xeon)."]}}